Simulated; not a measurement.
{"formula": "RbZn4(BO3)3", "space_group": "P2/c", "property": "point defect", "of": {"defect": "Be on B's site", "site": ["B", "2f", 0.5, 0.6538, 0.25]}, "method": {"name": "r²SCAN supercell at one k-point, searched from several starting structures in PBEsol, corrected for its size, and set against HSE06's band edges", "program": "VASP 6.6.1, with our DFT code for the band edges and the permittivity, and pydefect 0.10.1 for the correction", "known_error": "Twenty-four acceptors' levels were 0.26 eV from measured ones on average, and mostly too deep, and localised holes were up to 0.8 eV too deep; formation energies were 0.5 eV off for Schottky and Frenkel pairs, nearly all in halides, and a like calculation of neutral oxygen vacancies was 0.8 eV off."}, "notes": ["Charges from +1 to −1 were calculated, in a supercell of 68 atoms whose images lie 8.5 Å apart. There, at one mean-value k-point, away from Γ, VASP relaxed nine defect structures with PBEsol, and then, with r²SCAN, the best at each charge that the defect held. A relaxation stops, often at its first step in the second functional, once it is predicted to gain under 4 meV more in the first or 8 meV in the second, and that gain is counted. One that runs out of steps may have up to 50 meV left. The size correction (after Kumagai and Oba) uses a static permittivity of 6.7 to 8.2 by axis. Of two sites it is on the one that is lowest at a charge of −1, by 0.24 eV in PBEsol. Its other charges were started only there, and on another site its levels may differ.", "The remaining notes are on the crystal's structure and ground state.", "The gap in r²SCAN is typically 20 to 30% too narrow, by our tests."], "caution": "Some of these results are doubtful; see the notes after them.", "structure": {"cell": {"a": 6.854, "b": 5, "c": 12.696, "beta": 92.46}, "sites": [["Rb", "2e", 0, 0.2289, 0.25], ["Zn", "4g", 0.209, 0.3348, 0.5609], ["Zn", "4g", 0.487, 0.1494, 0.1246], ["B", "2f", 0.5, 0.6538, 0.25], ["B", "4g", 0.1897, 0.1531, 0.9535], ["O", "2f", 0.5, 0.3773, 0.25], ["O", "4g", 0.0436, 0.2525, 0.8914], ["O", "4g", 0.2628, 0.1057, 0.4381], ["O", "4g", 0.2737, 0.2956, 0.0378], ["O", "4g", 0.4065, 0.2087, 0.669]], "relaxed_in": "r²SCAN", "starting_structure": "a measured one from the Crystallography Open Database"}, "values": {"host_band_gap_eV": 4.76, "stable_charges": [0, -1], "further_charges_may_be_stable": true, "transition_levels": [{"charges": "0/-1", "above_valence_band_eV": 1.18, "below_conduction_band_eV": 3.59, "kind": "hole localised at the defect"}], "formation_energy_with_fermi_level_at_valence_band_top_eV": {"+1": 2.79, "0": 2.35, "-1": 3.53}, "formation_energy_with_fermi_level_in_mid_gap_eV": 1.15, "growth_for_these_energies": {"favours_the_defect": "most", "chemical_potentials_from_elements_at_0_K_eV": {"Be": -4.87, "B": -5.01}, "in_equilibrium_with": ["O₂ gas at 1000 K and 1 bar", "solid ZnO from the Materials Project", "solid Rb₂B₄O₇ from the Materials Project", "solid Zn₄B₆O₁₃ from the Materials Project", "solid RbBe₄(BO₃)₃ from the Materials Project"]}, "unpaired_electrons": {"0": 1, "-1": 0}, "capture_of_a_carrier": {"charge_before": 0, "captures": "electron", "zero_phonon_line_eV": 3.59, "relaxation_energy_eV": 0.88, "mean_phonon_energy_meV": 82, "huang_rhys_factor": 10.7, "classical_barrier_to_nonradiative_capture_eV": 2.07, "emission_peak_if_radiative_eV": 2.7, "emission_width_at_300_K_eV": 0.66}}, "ground_state": {"method": "r²SCAN", "program": "our DFT code", "energy_above_hull_meV_per_atom": 4, "magnetic_order": "none"}, "notes_on_the_results": {"notes": ["Aligned by the mean electrostatic potential, HSE06's valence-band top lies 0.91 eV below r²SCAN's, and its conduction-band bottom 0.41 eV above r²SCAN's, whose gap is 3.44 eV with the supercell's settings. Unless it is said below, a deep level stays put while those edges move, so its depth changes by that edge's shift.", "At the level (0/−1) the hole is localised on a single O (one with 1 Be and 2 Zn neighbours). Its energy is taken from the orbital that it empties, in the distorted cell with that orbital filled, since r²SCAN would spread it out, and moves with the valence-band top from r²SCAN to HSE06. It isn't known whether the defect can turn positive, since no starting structure put a second hole into the first one's distortion.", "At a charge of −1, it has 3 O at 1.52 Å, where B had 3 O at 1.38 Å. At a charge of 0 the defect has the localised hole. 62% of its orbital is on one O, with 7% on one Zn nearby. The O's bond to Be, of 1.51 Å, lengthens by 0.07 Å, and its 2 bonds to Zn, of 1.89 Å, lengthen by between 0.07 and 0.10 Å.", "At a charge of +1 it or the atoms near it can rearrange, but the best such structure that was found misses being stable by 0.44 eV where it comes nearest: it has 3 O at 1.42 to 1.52 Å, where B had 3 O at 1.38 Å, and two O have formed a bond of 1.58 Å.", "These energies put the crystal 4 meV per atom above its competing phases of other formulas, which is within the functional's error, so it is taken as level with them, which narrows the chemical potentials' range or fixes them.", "At a charge of 0 the defect can capture an electron from the conduction-band bottom, which frees 3.59 eV. The atoms then move, by 3.1 amu^½ Å in mass-weighted distance, and give 0.88 eV to phonons, so the emission peaks at 2.70 eV. Of that relaxation, 0.39 eV is the correction for the cell's size, mostly for the ions' polarisation beyond it. The motion and its forces are only those within the cell. By the forces that set off that motion, the phonons' mean energy is 82 meV, and so the Huang–Rhys factor is 11. That makes the band 0.63 eV wide at half its height in the cold, and 0.66 eV at 300 K. The two states' parabolas cross 2.1 eV up, which is the classical barrier to capture without light. Any error in HSE06's gap passes into these energies. Stiff modes rule the phonons' mean energy, so the Huang–Rhys factor is a lower bound. In our tests in GaN, this method's emission peaks were 0.15 to 0.9 eV too low.", "By this method a hole also traps itself in the perfect crystal, by 0.70 eV, so no more than the rest of its depth binds it to the defect.", "O₂ is taken as no richer than at 1000 K and 1 bar, and all else is at 0 K. With the Fermi level less than 1.23 eV below the conduction-band bottom its energy is below zero, so it would form until it had pushed the Fermi level back.", "Only the nearest neighbours are listed, so longer bonds may be left out. HSE06 often makes so wide a gap too narrow, by a few tenths of an eV or, in the widest, by over 2 eV, so levels may lie further from one edge or both than is given, and one just inside the true gap may be missed. The edges' error also passes into the formation energies of charged states, and of those with a shallow or localised carrier."]}, "run_times": {"this_property": ["Our DFT code, r²SCAN single point (34 atoms, 24 k-points): 45 s on 4 vCPUs (Intel Xeon).", "Our DFT code, HSE06 single point with band energies (34 atoms, 18 k-points, bands at 1 k-point): 2.6 min on 16 vCPUs (Intel Xeon).", "Our DFT code, r²SCAN single point with band energies (34 atoms, 50 k-points, bands at 4 k-points): 18 s on 16 vCPUs (Intel Xeon).", "Our DFT code, r²SCAN DFPT Γ-point phonons, permittivity and Born charges with their ground state (34 atoms, 24 k-points, further k-points of its own for the field's response): 3.3 min on 16 vCPUs (Intel Xeon).", "pydefect, finite-size charge corrections, 15 runs: 2 to 4 s each on 4 vCPUs (AMD EPYC), summing to 43 s.", "Its runs, timed or not, include those on the perfect crystal, and any on an element, but not those behind its hull of competing phases."]}}